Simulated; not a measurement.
{"formula": "Cu2Cd0.25Zn0.75GeSe4", "space_group": "I-42m", "property": "random alloy", "of": {"alloy": "Cu2Cd1-xZnxGeSe4", "x": 0.75}, "method": {"name": "r²SCAN on a special quasirandom cell of 96 atoms, at 0 K and without the entropy of mixing; the gap is HSE06's without spin–orbit coupling, self-consistent on one k-point, plus what a dense mesh adds in the end members, and with degenerate band edges averaged", "program": "The DFT code, and icet 4.0 for the arrangement", "known_error": "In our tests on 80 compounds of Cu or Ag, HSE06 missed the measured gap by 0.35 eV on average, and was usually too narrow."}, "notes": ["The gap with spin–orbit coupling is HSE06's, less the 0.05 eV that the coupling takes from the end members' gaps in r²SCAN, in proportion.", "In our tests two codes' mixing energies differed by up to 1.3 meV per atom, which here would be 0.06 eV in the interaction parameter.", "The cell holds only 3 Cd atoms, so it is a rough stand-in for a random alloy, above all for the bowing.", "The distances are means over each shared site's 4 nearest atoms.", "The formation energy is relative to fcc Cu, hcp Zn, hcp Cd, diamond Ge and trigonal Se.", "Coordinates of k are in the reciprocal axes of the conventional cell."], "values": {"band_gap_eV": 0.82, "band_gap_with_spin_orbit_eV": 0.77, "gap_type": "direct", "valence_top_at": "Γ", "conduction_bottom_at": "Γ", "gaps_to_the_conduction_edge_at_other_points_eV": {"zone-boundary point k = (0.5, 0.5, 0)": 1.1}, "bowing_at_this_x_eV": -0.02, "end_members_gaps_in_this_structure_eV": {"Cu2CdGeSe4": 0.85, "Cu2ZnGeSe4": 0.81}, "mixing_energy_meV_per_atom": 1.2, "interaction_parameter_eV_per_shared_site": 0.052, "formation_energy_eV_per_atom": -0.429, "density_g_per_cm3": 5.57, "volume_Å3_per_atom": 22.1, "volume_above_vegards_law_percent": 0.0, "mean_nearest_neighbour_distances_Å": {"Cd–Se": 2.65, "Zn–Se": 2.48}}, "structure": {"cell": {"a": 5.624, "c": 11.177}, "sites": [["Cu", "4d", 0, 0.5, 0.25], [{"Cd": 0.25, "Zn": 0.75}, "2a", 0, 0, 0], ["Ge", "2b", 0, 0, 0.5], ["Se", "8i", 0.2413, 0.2413, 0.3694]], "relaxed_in": "r²SCAN", "starting_structure": "one between the relaxed Cu2CdGeSe4 and Cu2ZnGeSe4, both begun in the structure of Cu2CdGeSe4, which is a calculated one from the Materials Project"}, "ground_state": {"method": "r²SCAN", "program": "dft", "energy_above_hull_meV_per_atom": 8}, "notes_on_the_results": {"notes": ["Among measured and predicted phases the hull is of Cu5Ge2Se7 (C2), ZnSe (F-43m), CdSe (P6_3mc), GeSe2 (P2_1/c) and Ge, and lies 7 meV per atom below the end members in this structure, from which the mixing energy is taken.", "The structure is the supercell's average, in Cu2CdGeSe4's symmetry, and the atoms lie up to 0.16 Å from its sites. A learned potential took the relaxation's first steps, and DFT finished it."]}, "run_times": {"this_property": ["r²SCAN single point, 5 runs (8 atoms): from 6 s (75 k-points, light settings) to 15 s (200 k-points) on 4 vCPUs (AMD EPYC), summing to 49 s.", "r²SCAN relaxation (8 atoms, 5×5×5 k-mesh, 4 steps): 17 s on 4 vCPUs (AMD EPYC).", "r²SCAN single point with band energies, 3 runs (8 atoms, 147 k-points): from 8 s (bands at 3 k-points) to 15 s (bands at 70 k-points) on 4 vCPUs (AMD EPYC), summing to 31 s.", "The learned potential PET-MAD, first guess at the structure, which DFT may not use (8 atoms): 16 s on 4 vCPUs (Intel Xeon).", "r²SCAN single point, 7 runs (8 atoms): from 16 s (200 k-points, light settings) to 39 s (600 k-points) on 4 vCPUs (Intel Xeon), summing to 2.6 min.", "r²SCAN relaxation (8 atoms, 245 k-points, 4 steps): 36 s on 4 vCPUs (Intel Xeon).", "r²SCAN relaxation (96 atoms, 2×2×2 k-mesh, 4 steps): 2.6 min on 16 vCPUs (Intel Xeon).", "r²SCAN single point with band energies, 5 runs (8 atoms): from 9 s (12 k-points, bands at 2 k-points) to 49 s (245 k-points, bands at 114 k-points) on 4 vCPUs (Intel Xeon), summing to 1.9 min.", "r²SCAN single point with band energies (96 atoms, 1 k-point, bands at 3 k-points): 52 s on 16 vCPUs (Intel Xeon).", "The learned potential PET-MAD, relaxations of the shaken end members, with the choice of their supercell (96 atoms): 41 s on 4 vCPUs (Intel Xeon).", "HSE06 single point with band energies, 4 runs (8 atoms, bands at 2 k-points): from 25 s (12 k-points) to 33 s (75 k-points) on 16 vCPUs (Intel Xeon), summing to 1.9 min.", "icet and the learned potential PET-MAD, search for a special quasirandom structure, and its relaxation to start DFT from (96 atoms): 48 s on 4 vCPUs (Intel Xeon).", "r²SCAN+SOC single point with band energies, 2 runs (8 atoms, 12 k-points, bands at 2 k-points): 27 to 28 s each on 4 vCPUs (Intel Xeon).", "HSE06 single point with unfolded bands (96 atoms, 1 k-point, bands at 2 k-points): 23 min on 32 vCPUs (Intel Xeon).", "Together these used 14 vCPU-hours.", "Its runs, timed or not, include those on its pure end members."]}}